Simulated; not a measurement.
{"formula": "Hf4AlBi2", "space_group": "I4/mcm", "property": "magnetic moments under pressure", "method": {"name": "r²SCAN, from cells of slightly less and more volume with the shape and atoms relaxed, at 0 K", "program": "dft", "known_error": "In our tests of r²SCAN on three strongly magnetic metals, the net moment's fall with pressure was within 12% of the measured one in two of them, but three times too small in YFe₂, and in 29 crystals whose d ln m/d ln V was 1 or more, another meta-GGA found no magnetic order in half, and typically differed by a factor of two in the rest."}, "notes": ["The values leave out spin–orbit coupling."], "caution": "Some of these results are doubtful; see the notes after them.", "structure": {"cell": {"a": 11.053, "c": 5.315}, "sites": [["Hf", "16k", 0.0856, 0.2056, 0], ["Al", "4a", 0, 0, 0.25], ["Bi", "8h", 0.1391, 0.6391, 0]], "relaxed_in": "r²SCAN", "starting_structure": "a guess, made by putting other elements into another crystal's structure, and relaxing or resizing it with learned potentials"}, "values": {"log_moment_slope_with_log_volume": 1.43, "hydrostatic_bulk_modulus_GPa": 87.8}, "ground_state": {"method": "r²SCAN", "program": "dft", "energy_above_hull_meV_per_atom": 12, "magnetic_order": "ferromagnetic", "kind_of_order_is_decided_in_this_method": false}, "notes_on_the_results": {"notes": ["With 2% less and more volume (steps of 0.02 in ln V), and the shape and atoms relaxed, in the same magnetic order, the pressure changes by +1.84 and −1.67 GPa, which is a bulk modulus of 87.8 GPa. Each 1% of volume changes a by 0.35% and c by 0.29%.", "The integral of the spin density's size, which is 0.31 μB per atom, changes by −2.60% when squeezed and by +3.13% when stretched, so d ln m/d ln V is 1.43. The net moment changes by −0.042 and +0.052 μB per formula unit.", "Its elastic constants didn't settle whether the structure is mechanically stable, and these results are for it with its symmetry kept.", "The remaining notes are on the crystal's structure and ground state.", "The magnetic order is undecided, since the lowest states are too close to rank with confidence. DFT often gives a metal weak moments that the real one lacks, so this one's may not be real."]}, "run_times": {"this_property": ["r²SCAN relaxation in a fixed cell, 5 runs (14 atoms, 320 k-points, spin-polarised): from 52 s (2 steps) to 1.7 min (4 steps) on 16 vCPUs (Intel Xeon), summing to 5.7 min."]}}